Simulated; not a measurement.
{"formula": "NiCoAsO6", "space_group": "P-31c", "property": "band gap", "method": {"name": "HSE06, without phonons or spin–orbit coupling", "program": "dft", "known_error": "In our tests HSE06 and r²SCAN disagreed on which magnets are half-metals, as on Co₂MnSi and Co₂FeSi, and we have no test of one spin's gap against measurement."}, "notes": ["HSE06 exaggerates a metal's splitting of the spins, and can make a half-metal of one that really has no such gap, or no moments.", "The calculation keeps the crystal's symmetry, so it could miss a gap that needs orbitals or charges to order, or atoms to pair.", "The remaining notes are on the crystal's structure and ground state.", "r²SCAN+U can choose the wrong magnetic order, or give one to a crystal that really has none."], "caution": "The crystal's structure or ground state is in some doubt; see the notes after the results.", "structure": {"cell": {"a": 4.79, "c": 8.529}, "sites": [["Ni", "2b", 0, 0, 0], ["Co", "2c", "1/3", "2/3", 0.25], ["As", "2d", "2/3", "1/3", 0.25], ["O", "12i", 0.0041, 0.3549, 0.6348]], "relaxed_in": "r²SCAN+U (U = 2.4 eV on Ni and 2.3 eV on Co)", "starting_structure": "a calculated one from the Alexandria database"}, "values": {"band_gap_eV": 0.0, "gap_of_one_spin_eV": 3.41, "sizes_of_the_largest_moments_within_atomic_spheres_μB": {"Ni": 1.87, "Co": 0.84, "O": 0.19}}, "ground_state": {"method": "r²SCAN+U", "program": "dft", "energy_above_hull_meV_per_atom": 129, "band_gap_eV": 0.0, "magnetic_order": "ferromagnetic"}, "notes_on_the_results": {"notes": ["It is a half-metal in HSE06: the majority spin has a gap of 3.41 eV, with the Fermi level about 0.8 eV above the gap's lower edge.", "In r²SCAN+U it is a half-metal too.", "The remaining notes are on the crystal's structure and ground state.", "The Ni and Co ions lie on a symmetry axis and, by a rough count from the net moment, may have their d level partly filled, and no run started from a Jahn–Teller distortion that alternates from ion to ion. So r²SCAN+U could have missed a gap that needs such a distortion, or an order of the orbitals or charges.", "The crystal comes out as a metal with its U, which suits insulators: a U favours moments, and an order of charges or orbitals that would open a gap can be missed."]}, "run_times": {"this_property": ["HSE06 single point with band energies, 2 runs (18 atoms, 144 k-points, bands at 8 k-points, spin-polarised): 9.3 to 13 min each on 16 vCPUs (AMD EPYC).", "PBEsol+U single point, 6 runs (18 atoms, 18 k-points, spin-polarised): 7 to 17 s each on 4 vCPUs (AMD EPYC), summing to 71 s.", "PBEsol+U search for the lowest filling of the orbitals (18 atoms, 18 k-points, spin-polarised, light settings): 1.9 min on 4 vCPUs (AMD EPYC).", "Together these used 6.2 vCPU-hours."]}}